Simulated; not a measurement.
{"formula": "DyCuW2O8", "space_group": "P-1", "property": "surface energy and band edges", "of": {"face": "(0 0 1)", "termination": "half a plane of Cu, with O at 0.13 Å beneath it as cut"}, "method": {"name": "r²SCAN on a slab, with HSE06 for the band edges that are marked so", "program": "our DFT code", "known_error": "In our tests on ten faces, ionisation energies were on average 0.4 eV off in HSE06 and 0.8 in r²SCAN, and up to 1.1 and 1.7 too low (MgO), and seven faces' affinities 0.3 and 0.4 eV off on average, and up to 0.9 and 1.2; the surface energy is untested."}, "notes": ["The cut leaves half of one plane on each side, and a face that ends in a whole plane can have very different values.", "The band edges leave out the 4f levels of Dy, which may really lie in the gap and set the ionisation energy or the affinity.", "The slab is bare and stoichiometric. A learned potential (PET-OMat) chose its cut and starting positions, from which r²SCAN relaxed it, with its middle held. A reconstruction may have been missed.", "The values leave out spin–orbit coupling.", "The remaining notes are on the crystal's structure and ground state.", "Dy is calculated as trivalent, with its 4f electrons held in the core, so their moment and levels are left out. Its PAW file is pslibrary's, regenerated with an added f projector that was set by agreement with VASP.", "r²SCAN binds monovalent Cu in oxides too weakly against divalent Cu and the metal, by about 0.1 eV for each Cu atom in our test against measurement. So it makes Cu₂O unstable against CuO and Cu, though the real one is stable.", "r²SCAN puts Cu's and Ag's filled d levels too high, so such a compound's gap is typically 0.8 to 1.5 eV too narrow, and can close.", "The ground state's values with spin–orbit coupling are our DFT code's without it, plus the changes that VASP finds in r²SCAN, since our DFT code can't add it with our PAW files that hold 4f electrons in the core."], "caution": "Some of these results are doubtful; see the notes after them.", "structure": {"cell": {"a": 5, "b": 6.012, "c": 6.029, "alpha": 109.62, "beta": 91.91, "gamma": 113.22}, "sites": [["Dy", "1a", 0, 0, 0], ["Cu", "1f", 0.5, 0, 0.5], ["W", "2i", 0.2436, 0.4797, 0.6715], ["O", "2i", 0.0061, 0.2544, 0.7868], ["O", "2i", 0.0327, 0.6936, 0.6687], ["O", "2i", 0.4563, 0.2954, 0.5238], ["O", "2i", 0.4907, 0.2661, 0.0711]], "relaxed_in": "r²SCAN", "starting_structure": "a calculated one from the Materials Project", "slab": {"atoms": 72, "thickness_A": 16.7, "surface_cell": {"a": 6.12, "b": 9.21, "gamma": 78.6}}}, "values": {"surface_energy_J_per_m2": 0.57, "ionisation_energy_eV": 6.15, "electron_affinity_eV": 4.84, "ionisation_energy_hse06_eV": 6.93, "electron_affinity_hse06_eV": 4.56, "gap_at_face_eV": 1.32, "tensile_surface_stress_averaged_over_directions_N_per_m": -0.2, "outer_atoms_move_out_from_slab_middle_A": {"Cu": -0.6}}, "ground_state": {"method": "r²SCAN", "program": "our DFT code", "energy_above_hull_meV_per_atom": 27, "magnetic_order_without_4f_moments": "none"}, "notes_on_the_results": {"notes": ["Relaxing forms new Cu–O bonds of 1.88 Å in place of severed ones.", "It moves O atoms by up to 1.5 Å, so the values are of a face that has rearranged, and may no longer end as it was cut.", "The cut breaks 14.5 W–O (2.11 to 2.25 Å) and 3.6 Cu–O (1.83 Å) bonds per nm², besides 7.2 Cu–O (2.57 to 2.81 Å) contacts, for the two new faces together."]}, "run_times": {"this_property": ["The learned potential PET-OMat, first guess at the structure, which DFT may not use (12 atoms): 9 s on 4 vCPUs (AMD EPYC).", "The learned potential PET-OMat, screening and relaxations of candidate slabs, 3 runs (at most 128 atoms): from 2.2 min (1 face) to 9.0 min (13 faces) on 16 vCPUs, summing to 15 min.", "Our DFT code, r²SCAN relaxation in a fixed cell, 5 runs (cell with vacuum): from 29 s (48 atoms, 9 k-points, 11 steps) to 2.0 min (120 atoms, 6 k-points, 9 steps) on 16 vCPUs (AMD EPYC), summing to 4.7 min.", "Our DFT code, r²SCAN single point, 9 runs: from 9 s (24 atoms, 60 k-points) to 58 s (120 atoms, 8 k-points, cell with vacuum) on 16 vCPUs (AMD EPYC), summing to 3.5 min.", "Our DFT code, r²SCAN single point (12 atoms, 96 k-points): 12 s on 4 vCPUs (AMD EPYC).", "Our DFT code, r²SCAN single point with band energies, 2 runs (bands at 17 k-points, cell with vacuum): 67 s (72 atoms, 12 k-points) and 1.9 min (120 atoms, 8 k-points) on 16 vCPUs (AMD EPYC).", "Our DFT code, r²SCAN single point with band energies, 2 runs (12 atoms, bands at 1 k-point): 7 s (60 k-points) and 13 s (120 k-points) on 4 vCPUs (AMD EPYC).", "Our DFT code, HSE06 single point with band energies (12 atoms, 120 k-points, bands at 4 k-points): 4.0 min on 16 vCPUs (AMD EPYC).", "Our DFT code, HSE06 single point (48 atoms, 4 k-points, cell with vacuum): 22 min on 16 vCPUs (AMD EPYC).", "Our DFT code, HSE06 single point (72 atoms, 4 k-points, cell with vacuum): 46 min on 32 vCPUs (Intel Xeon).", "Together these used 39 vCPU-hours.", "These runs were for 3 cuts of its faces together."]}}